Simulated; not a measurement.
{"formula": "Ba3Ga2TiO8", "space_group": "P-3m1", "property": "elastic stiffness", "method": {"name": "r²SCAN, from the stresses under strains of about 1% with the atoms relaxed, at 0 K", "program": "dft", "known_error": "In our tests of r²SCAN on semiconductors and insulators without moments, the bulk modulus was typically 6% from the measured one (167 crystals), and the shear modulus 4%, mostly too high (57)."}, "notes": ["The constants are the independent ones, in Voigt's notation, with x along a and y in the plane of a and b.", "The first three moduli are a polycrystal's, as Hill's means of Reuss's and Voigt's bounds, and they give the sound speeds and the Debye temperature. The hydrostatic bulk modulus is a single crystal's, in the limit of zero pressure. The minimum conductivity is Cahill's estimate of what vibrations alone would carry in the same solid fully disordered, at high temperature, and isn't the crystal's.", "An elastically stable crystal can still have unstable vibrations.", "The remaining notes are on the crystal's structure and ground state.", "In a wide-gap oxide of Ti, V, Nb, Ta, Mo or W, the gap in r²SCAN is typically 0 to 15% below the measured edge of absorption, by our tests."], "structure": {"cell": {"a": 5.697, "c": 7.387}, "sites": [["Ba", "1a", 0, 0, 0], ["Ba", "2d", "1/3", "2/3", 0.3363], ["Ga", "2d", "1/3", "2/3", 0.7691], ["Ti", "1b", 0, 0, 0.5], ["O", "2d", "1/3", "2/3", 0.0077], ["O", "6i", 0.1614, 0.8386, 0.6594]], "relaxed_in": "r²SCAN", "starting_structure": "a calculated one from the Alexandria database"}, "values": {"bulk_modulus_GPa": 114, "shear_modulus_GPa": 57.3, "young_modulus_GPa": 147, "poisson_ratio": 0.28, "elastically_stable": true, "elastic_constants_GPa": {"C11": 207, "C12": 72.0, "C13": 52.7, "C33": 255, "C44": 37.4, "C14": -2.7}, "density_g_per_cm3": 5.82, "hydrostatic_bulk_modulus_GPa": 113, "bulk_modulus_bounds_GPa": [113, 114], "shear_modulus_bounds_GPa": [53.3, 61.3], "universal_anisotropy_index": 0.75, "bulk_over_shear_modulus": 1.98, "young_moduli_along_x_y_z_GPa": [177, 177, 235], "linear_compressibilities_along_x_y_z_per_TPa": [3.08, 3.08, 2.65], "longitudinal_sound_speed_km_per_s": 5.72, "transverse_sound_speed_km_per_s": 3.14, "mean_sound_speed_km_per_s": 3.5, "debye_temperature_K": 424, "minimum_lattice_thermal_conductivity_W_per_m_K": 1.1}, "ground_state": {"method": "r²SCAN", "program": "dft", "energy_above_hull_meV_per_atom": 67, "magnetic_order": "none"}, "run_times": {"this_property": ["r²SCAN relaxation in a fixed cell for the elastic constants, 4 runs (14 atoms, 100 k-points): from 17 s to 23 s (both of those: 5 steps) on 16 vCPUs (Intel Xeon), summing to 77 s.", "r²SCAN relaxation in a fixed cell for the elastic constants (14 atoms, 100 k-points, 2 steps): 26 s on 4 vCPUs (Intel Xeon).", "Together these used 22 vCPU-minutes."]}}